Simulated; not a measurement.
{"formula": "SrHfSi2O7", "space_group": "C2", "property": "Bader charges", "method": {"name": "r²SCAN, with Bader's analysis of the density", "program": "our DFT code", "known_error": "In our tests on over 100 crystals, our DFT code's and VASP's mean charges of an element differed by 0.01 e in the median, and by about 0.3 e at most, in perchlorates, where our DFT code's match a calculation with all the electrons."}, "notes": ["Sites are numbered by element in the order of the structure's list, and are given only where an element's atoms differ by 0.05 e or more.", "A Bader charge is not an oxidation state: in a salt it's usually smaller, and in an alloy it also counts how the atoms share the space.", "Our own script averages the atoms' charges, and gives any maximum of the density on a bond between two like atoms of a non-metal or metalloid to those atoms.", "The values leave out spin–orbit coupling.", "The remaining notes are on the crystal's structure and ground state.", "The gap in r²SCAN is typically 20 to 30% too narrow, by our tests."], "structure": {"cell": {"a": 7.023, "b": 8.707, "c": 4.674, "beta": 100.18}, "sites": [["Sr", "2a", 0, 0, 0], ["Hf", "2a", 0, 0.5993, 0], ["Si", "4c", 0.2095, 0.2749, 0.4256], ["O", "2b", 0, 0.2101, 0.5], ["O", "4c", 0.1361, 0.7794, 0.276], ["O", "4c", 0.1737, 0.436, 0.2461], ["O", "4c", 0.2218, 0.6428, 0.7806]], "relaxed_in": "r²SCAN", "starting_structure": "a calculated one from the Open Quantum Materials Database"}, "values": {"mean_charges_e": {"Sr": 1.66, "Hf": 2.8, "Si": 3.32, "O": -1.59}, "charges_of_unlike_sites_e": {"O1": -1.7, "O2": -1.58, "O3": -1.57, "O4": -1.55}, "mean_basin_volumes_Å3": {"Sr": 16.4, "Hf": 10.2, "Si": 2.8, "O": 15.5}}, "ground_state": {"method": "r²SCAN", "program": "our DFT code", "energy_above_hull_meV_per_atom": 26, "magnetic_order": "none"}, "notes_on_the_results": {"notes": ["The remaining notes are on the crystal's structure and ground state.", "The crystal lies 26 meV per atom above another structure of this formula, one from OQMD in space group P2_1/c."]}, "run_times": {"this_property": ["Our DFT code, r²SCAN single point with Bader charges (11 atoms, 288 k-points): 19 s on 4 vCPUs (AMD EPYC)."]}}